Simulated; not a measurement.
{"material": "amorphous Al₅₃Mg₄₇ oxynitride with 7% N", "nominal_atomic_percent": {"Al": 23.85, "Mg": 21.15, "N": 3.85, "O": 51.15}, "how_its_cells_were_made": "The learned potential PET-MAD-S 1.6 cooled 6 melts of about 100 atoms (starting temperature 3000 to 3700 K) at 66 to 81 K/ps, with its pressure corrected to DFT's, to 45% of their starting temperature, and then to 300 K in a few ps. VASP, in r²SCAN+rVV10 without spin, then relaxed each glass's atoms and volume at 0 K. Springs kept the hot anions from pairing. So fast a quench leaves more disorder than a real glass has, and the composition may really crystallise or unmix.", "cell": "Number 3 of 6. One cell's values scatter about the glass's.", "atoms_in_the_cell": {"Al": 24, "Mg": 22, "N": 4, "O": 52}, "structure": {"method": "A learned potential's quench, last relaxed in r²SCAN+rVV10 by our DFT code.", "cubic_cell_side_angstrom": 10.532, "positions_angstrom": {"Al": [[8.02, 6.38, 2.89], [9.67, 2.2, 9.72], [3.48, 4.2, 5.16], [4.33, 1.64, 7.31], [0.45, 6.44, 9.88], [0.11, 1.06, 1.69], [6.36, 0.34, 5.19], [9.8, 9.86, 9.17], [10.49, 7.72, 4.41], [8.45, 5.14, 9.1], [2.81, 8.14, 0.1], [4.81, 2.54, 10.27], [3.14, 7.44, 4.85], [0.54, 0.19, 4.08], [6.85, 4.2, 1.06], [1.96, 3.45, 2.58], [5.32, 5.93, 10.18], [6.06, 7.68, 4.82], [0.66, 3.79, 8.38], [5.93, 3.3, 5.17], [2.89, 0.38, 1.81], [1.06, 1.18, 7.1], [9.58, 7.3, 7.38], [8.46, 2.51, 6.04]], "Mg": [[0.47, 3.15, 4.96], [6.92, 8.06, 8.05], [0.07, 8.92, 1.26], [2.87, 5.11, 0.05], [3.32, 1.18, 4.76], [5.73, 1.31, 2.4], [1.3, 5.96, 6.57], [4.84, 10.01, 10.26], [4.48, 9.12, 7.23], [4.56, 5.68, 2.81], [2.1, 0.65, 9.54], [6.97, 0.66, 8.21], [9.4, 3.4, 2.79], [8.26, 5.26, 5.79], [1.21, 6.19, 2.4], [1.77, 8.68, 7.78], [5.99, 3.87, 8.16], [7.91, 7.43, 0.27], [8.04, 10.52, 0.63], [8.32, 9.09, 3.18], [9.35, 10.26, 6.42], [5.31, 8.85, 2.39]], "N": [[7.08, 3.62, 6.53], [0.63, 7.1, 8.18], [1.27, 7.35, 0.69], [4.59, 7.5, 3.76]], "O": [[8.05, 4.73, 2.22], [9.98, 9.43, 4.71], [4.35, 3.05, 6.25], [6.69, 9.42, 4.27], [4.05, 0.68, 3.08], [8.63, 0.81, 9.27], [7.38, 6.5, 4.52], [2.75, 1.22, 7.74], [5.96, 2.69, 1.07], [2.95, 5.77, 5.57], [9.28, 6.09, 10.29], [10.01, 1.71, 6.42], [1.81, 1.97, 1.63], [8.76, 8.86, 7.69], [9.59, 7.31, 2.95], [3.83, 6.78, 10.22], [0.43, 10.17, 7.81], [9.08, 3.66, 4.83], [5.83, 7.91, 6.5], [0.53, 4.39, 2.98], [4.83, 0.4, 6.13], [7.08, 4.32, 9.81], [10.03, 6.72, 5.75], [9.52, 2.31, 0.93], [1.1, 4.0, 6.73], [5.86, 9.7, 8.62], [2.97, 9.27, 9.21], [0.46, 0.05, 0.01], [6.56, 6.93, 9.54], [1.33, 10.22, 2.55], [8.31, 6.11, 7.63], [4.48, 4.23, 9.65], [7.65, 0.77, 6.32], [8.99, 8.91, 10.39], [5.47, 1.98, 8.64], [10.41, 1.72, 3.47], [1.58, 0.66, 5.42], [2.91, 4.83, 1.98], [3.74, 1.19, 0.13], [2.91, 8.45, 6.27], [5.7, 5.48, 1.29], [9.43, 3.7, 8.75], [9.3, 10.32, 2.09], [1.58, 7.4, 3.96], [6.22, 10.32, 1.23], [4.97, 4.36, 4.19], [1.25, 4.81, 9.65], [0.74, 2.08, 8.86], [2.48, 3.05, 4.27], [3.62, 9.29, 1.21], [6.35, 1.83, 4.23], [7.23, 7.74, 2.07]]}}, "density": {"method": "The volume that VASP's r²SCAN+rVV10 gave after the learned potential's quench.", "known_error": "It was 4% from the measured density (root mean square) in 45 oxide glasses and dense films.", "g_per_cm3": 2.94}, "thermal_conductivity": {"method": "Calculated by the harmonic theory of Allen and Feldman, in r²SCAN+rVV10 without spin, by our plane-wave PAW DFT code. That relaxed the cell's atoms again at its volume, to 0.003 eV/Å, and found its force constants by perturbation theory, at 500 eV and Γ. They were interpolated to 4×4×4 wavevectors, with the long-ranged forces of the Born charges. A mode's diffusivity sums its couplings to the others by the heat flux, and we gave that sum's delta function a Gaussian's standard deviation of 1.4 meV, which is four spacings of the lower half of the modes. The modes have Bose–Einstein statistics, and the structure is frozen at every temperature. Anharmonicity, the long free paths of sound waves, any electrons' heat and a film's interfaces are left out.", "known_error": "It usually reads low, and it failed its check on films. For about 55 bulk oxide glasses at room temperature, it gave a median 0.8 of the measured value, and 0.65 to 1.1 for eight in ten. About a quarter of those were measured as diffusivities, which we multiplied by our own heat capacities. For 19 oxide and nitride films the median was 0.8 too, but that range was 0.5 to 1.6, and it predicted the changes between one laboratory's films no better than assuming none. In–Zn and In–Ga–Zn oxides read 0.45 to 0.75, and no oxide of Hf or Zr could be checked. Other temperatures are nearly unchecked, and the cold values can be much lower still, as Si₃N₄'s was at 100 K.", "at_300_k_w_per_m_k": 1.45, "along_x_y_and_z_at_300_k_w_per_m_k": [1.46, 1.46, 1.43], "by_temperature_w_per_m_k": {"100 K": 0.599, "150 K": 0.928, "200 K": 1.17, "250 K": 1.33, "300 K": 1.45, "400 K": 1.6, "500 K": 1.68, "600 K": 1.73}}, "dielectric_response": {"method": "Perturbation theory in r²SCAN+rVV10 by our DFT code, on a shifted 2×2×2 mesh, with the ions' part from the harmonic modes at Γ. One soft mode can dominate that part in a cell.", "known_error": "These weren't themselves checked against measurements. In 356 oxide cells both constants were a median 2% above those of a method in VASP, whose static constant erred by about 25% against measured oxides. That one was 1.6 to 1.8 times too high for five of nine films with much La or Zr, and only 0.4 to 0.6 of the four highest measured constants, those of Nb₂O₅, SrTa₂O₆, LaLuO₃ and a bismuth borate.", "electronic_dielectric_constant": 2.89, "static_dielectric_constant": 9.86, "mean_born_charges_e": {"Al": 2.57, "Mg": 1.96, "N": -2.05, "O": -1.86}}, "run_times": ["r²SCAN+rVV10 relaxation, perturbation theory with a field and Allen–Feldman sums in our DFT code (102 atoms): 372 s on 16 vCPUs (AMD EPYC)."]}